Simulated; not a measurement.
{"formula": "GdBr3·6H2O", "space_group": "P2/c", "property": "Mössbauer parameters", "of": {"nucleus": "155Gd"}, "method": {"name": "r²SCAN+rVV10", "program": "dft", "known_error": "In our tests its isomer shifts missed 17 measured ones by 0.02 mm/s on average, of a range of 0.7."}, "notes": ["The parameters are for atoms at rest. Velocities are for the γ ray of 86.5 keV. The coupling is eQVzz, for the ground level's tabulated quadrupole moment Q of +1270 mb (Stone, IAEA, INDC(NDS)-0833, 2021).", "The isomer shift is against a source in SmPd₃, from the density at the nucleus by a straight line that is fitted to the measured shifts of 17 sites. Thirteen of those sites are in closely related silicides, and none is in an oxide. In our tests on three metals, Vzz was 0.4 to 1.6 times the measured one.", "Spin–orbit coupling is left out, which can move the gradients at and beside Gd. In our tests it moved some heavy elements' by next to nothing, and Bi's in Bi₂Se₃ by over half.", "The gradients are those of the magnetic state, whose order, uneven filling of the orbitals or slight distortion can give a site a gradient or an asymmetry that the structure's symmetry forbids.", "The remaining notes are on the crystal's structure and ground state.", "In a crystal of molecules, the gap in r²SCAN+rVV10 was typically 35 to 45% narrower than by G₀W₀ in our tests.", "r²SCAN+rVV10 can choose the wrong magnetic order, or give one to a crystal that really has none."], "caution": "The crystal's structure or ground state is in some doubt; see the notes after the results.", "values": {"sites": {"Gd": {"isomer_shift_mm_per_s": 0.56, "quadrupole_coupling_mm_per_s": -5.18, "Vzz_1e21_V_per_m2": -11.8, "asymmetry": 0.62, "Vzz_axis": "at 65° to its shortest bond (to O)"}}}, "structure": {"cell": {"a": 8.035, "b": 6.646, "c": 12.377, "beta": 127.05}, "sites": [["Gd", "2e", 0, 0.1702, 0.25], ["O", "4g", 0.0528, 0.4258, 0.1406], ["O", "4g", 0.2661, 0.0666, 0.2285], ["O", "4g", 0.3242, 0.3197, 0.431], ["H", "4g", 0.0314, 0.451, 0.8903], ["H", "4g", 0.1935, 0.4709, 0.177], ["H", "4g", 0.2481, 0.0969, 0.1444], ["H", "4g", 0.3287, 0.0669, 0.7543], ["H", "4g", 0.3621, 0.3458, 0.521], ["H", "4g", 0.4512, 0.2657, 0.4483], ["Br", "2f", 0.5, 0.6321, 0.25], ["Br", "4g", 0.2082, 0.1575, 0.9495]], "relaxed_in": "r²SCAN+rVV10", "starting_structure": "a guess, made by putting other elements into another crystal's structure, and relaxing or resizing it with learned potentials"}, "ground_state": {"method": "r²SCAN+rVV10", "program": "dft", "energy_above_hull_meV_per_atom": 0, "magnetic_order": "ferromagnetic", "kind_of_order_is_decided_in_this_method": false}, "notes_on_the_results": {"notes": ["No hyperfine field is given, since in our tests at Eu and Gd its contact part was 3 to 8 times the whole measured field.", "The remaining notes are on the crystal's structure and ground state.", "The magnetic order is undecided, since the lowest states are too close to rank with confidence."]}, "run_times": {"this_property": ["r²SCAN+rVV10 single point with electric field gradients (44 atoms, 72 k-points, spin-polarised): 83 s on 16 vCPUs (Intel Xeon)."]}}